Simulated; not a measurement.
{"series": "Ions by the loss of NMe2 from B(NMe2)ₙ, in the gas", "what_changes": "the number of NMe2 ligands, n", "about": "These values are gathered from the members' own records, and the series may have further members that aren't given here. A pair of members is compared in the methods that have both. The methods disagree on it if two put it in opposite orders, each by more than any stated margin, and it's otherwise too close to tell if one is within that margin. Signs are counted likewise. A percentage is null where the mean size is within the margin. Agreement between methods doesn't show that they're right.", "quantities": [{"quantity": "the threshold at 0 K of dissociative attachment, with the electron on what is lost, in eV", "methods_and_checks": ["A threshold is the least energy that an electron has to bring for the parts at rest, with no barrier or resonance calculated, and a negative one means that the step gives out energy. Single points in PySCF, in a triple-zeta basis with diffuse functions (quadruple zeta for CCSD(T)), on ωB97X-D3(BJ) structures, with a shared spin–orbit shift and, unless the value is vertical, zero-point energy. A member may never have been made. Each ion has the lowest form that any start reached. Other isomers weren't searched for, and may lie lower. Thresholds of attachment aren't checked against measurements."], "members": [{"member": "e⁻ + B(NMe2) → B + NMe2⁻", "ωB97M-V": 4.79, "PBE0-D3(BJ)": 4.7, "r²SCAN-D4": 4.57, "B2GP-PLYP-D3(BJ)": 4.68, "CCSD(T)": 4.62}, {"member": "e⁻ + B(NMe2)2 → B(NMe2) + NMe2⁻", "ωB97M-V": 2.69, "PBE0-D3(BJ)": 3.06, "r²SCAN-D4": 3.02, "B2GP-PLYP-D3(BJ)": 2.87, "CCSD(T)": 2.71}], "agreement": {"margin": 0.05, "all methods": {"on_each_member's_sign": {"agree": 2, "disagree": 0}, "on_each_pair's_order": {"agree": 1, "disagree": 0}}, "PBE0-D3(BJ) against ωB97M-V": {"on_each_member's_sign": {"agree": 2, "disagree": 0}, "on_each_pair's_order": {"agree": 1, "disagree": 0}, "mean_difference": 0.14, "mean_absolute_difference_as_percent_of_the_mean_size": 6.1, "mean_absolute_difference_in_changes_between_members_as_percent_of_their_mean_size": 21.9}, "r²SCAN-D4 against ωB97M-V": {"on_each_member's_sign": {"agree": 2, "disagree": 0}, "on_each_pair's_order": {"agree": 1, "disagree": 0}, "mean_difference": 0.055, "mean_absolute_difference_as_percent_of_the_mean_size": 7.4, "mean_absolute_difference_in_changes_between_members_as_percent_of_their_mean_size": 26.2}, "B2GP-PLYP-D3(BJ) against ωB97M-V": {"on_each_member's_sign": {"agree": 2, "disagree": 0}, "on_each_pair's_order": {"agree": 1, "disagree": 0}, "mean_difference": 0.035, "mean_absolute_difference_as_percent_of_the_mean_size": 3.9, "mean_absolute_difference_in_changes_between_members_as_percent_of_their_mean_size": 13.8}, "CCSD(T) against ωB97M-V": {"on_each_member's_sign": {"agree": 2, "disagree": 0}, "on_each_pair's_order": {"agree": 1, "disagree": 0}, "mean_difference": -0.075, "mean_absolute_difference_as_percent_of_the_mean_size": 2.5, "mean_absolute_difference_in_changes_between_members_as_percent_of_their_mean_size": 9.0}}}, {"quantity": "the threshold at 0 K of dissociative ionisation, in eV", "methods_and_checks": ["A threshold is the least energy that an electron has to bring for the parts at rest, with no barrier or resonance calculated, and a negative one means that the step gives out energy. Single points in PySCF, in a triple-zeta basis with diffuse functions (quadruple zeta for CCSD(T)), on ωB97X-D3(BJ) structures, with a shared spin–orbit shift and, unless the value is vertical, zero-point energy. A member may never have been made. Each ion has the lowest form that any start reached. Other isomers weren't searched for, and may lie lower. The check that follows covers only the members that are marked as within it. On 16 measured thresholds of dissociative ionisation (of halomethanes, three hydrides and three carbonyls), ωB97M-V is off by a mean of 0.25 eV (2.1%), which passes the limit of 3% that was set beforehand, as do its trends."], "members": [{"member": "e⁻ + B(NMe2) → B⁺ + NMe2 + 2 e⁻", "ωB97M-V": 13.5, "PBE0-D3(BJ)": 13.75, "r²SCAN-D4": 13.73, "B2GP-PLYP-D3(BJ)": 13.6, "CCSD(T)": 13.37}, {"member": "e⁻ + B(NMe2)2 → B(NMe2)⁺ + NMe2 + 2 e⁻", "ωB97M-V": 11.58, "PBE0-D3(BJ)": 11.62, "r²SCAN-D4": 11.44, "B2GP-PLYP-D3(BJ)": 11.54, "CCSD(T)": 11.64}], "agreement": {"margin": 0.05, "all methods": {"on_each_member's_sign": {"agree": 2, "disagree": 0}, "on_each_pair's_order": {"agree": 1, "disagree": 0}}, "PBE0-D3(BJ) against ωB97M-V": {"on_each_member's_sign": {"agree": 2, "disagree": 0}, "on_each_pair's_order": {"agree": 1, "disagree": 0}, "mean_difference": 0.145, "mean_absolute_difference_as_percent_of_the_mean_size": 1.2, "mean_absolute_difference_in_changes_between_members_as_percent_of_their_mean_size": 10.9}, "r²SCAN-D4 against ωB97M-V": {"on_each_member's_sign": {"agree": 2, "disagree": 0}, "on_each_pair's_order": {"agree": 1, "disagree": 0}, "mean_difference": 0.045, "mean_absolute_difference_as_percent_of_the_mean_size": 1.5, "mean_absolute_difference_in_changes_between_members_as_percent_of_their_mean_size": 19.3}, "B2GP-PLYP-D3(BJ) against ωB97M-V": {"on_each_member's_sign": {"agree": 2, "disagree": 0}, "on_each_pair's_order": {"agree": 1, "disagree": 0}, "mean_difference": 0.03, "mean_absolute_difference_as_percent_of_the_mean_size": 0.6, "mean_absolute_difference_in_changes_between_members_as_percent_of_their_mean_size": 7.3}, "CCSD(T) against ωB97M-V": {"on_each_member's_sign": {"agree": 2, "disagree": 0}, "on_each_pair's_order": {"agree": 1, "disagree": 0}, "mean_difference": -0.035, "mean_absolute_difference_as_percent_of_the_mean_size": 0.8, "mean_absolute_difference_in_changes_between_members_as_percent_of_their_mean_size": 9.9}}}]}